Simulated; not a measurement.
{"formula": "TaMn2", "space_group": "P6_3/mmc", "property": "cell", "units": {"volume": "Å³ per atom", "a": "Å", "c": "Å"}, "notes": ["A calculated cell leaves out zero-point and thermal expansion, unless its method names them.", "The starting structure is a calculated one from the Materials Project, with 12 atoms in the primitive cell.", "Each ground state has the lowest of a few collinear magnetic orders, which needn't be the real crystal's.", "A method without structure_from relaxed the crystal itself. Its time sums all of its runs on this crystal, with any search of magnetic orders. A method with structure_from starts from that ground state, whose runs its time leaves out, and so does one with relaxed_again_from, which then relaxes the crystal by its own method. Runs on elements and free atoms, which many crystals share, are mostly left out too. Machines differ, so like runs' times can differ severalfold. K-points are counted before symmetry."], "calculated": {"learned potentials": [{"method": "MACE-MPA-0 (a learned potential that was trained on PBE), at its own relaxed structure and not DFT's", "program": "UPET 0.3.1; MACE 0.3.16; ASE 3.30", "calculation": "a look by learned potentials", "values": {"volume": 13.04}, "vCPU_hours": 0.26, "longest_run": "The learned potentials MACE-MPA-0, PET-MAD, PET-OMat and PET-OMATPES, relaxation in each (24 atoms): 44 s on 4 vCPUs (AMD EPYC)", "time_is_shared_with": ["PET-OMATPES", "PET-OMat"]}, {"method": "PET-OMat (a learned potential that was trained on PBE), at its own relaxed structure and not DFT's", "program": "UPET 0.3.1; MACE 0.3.16; ASE 3.30", "calculation": "a look by learned potentials", "values": {"volume": 13.08}, "vCPU_hours": 0.26, "longest_run": "The learned potentials MACE-MPA-0, PET-MAD, PET-OMat and PET-OMATPES, relaxation in each (24 atoms): 44 s on 4 vCPUs (AMD EPYC)", "time_is_shared_with": ["PET-OMATPES", "MACE-MPA-0"]}, {"method": "PET-OMATPES (a learned potential that was trained on r²SCAN), at its own relaxed structure and not DFT's", "program": "UPET 0.3.1; MACE 0.3.16; ASE 3.30", "calculation": "a look by learned potentials", "values": {"volume": 13.52}, "vCPU_hours": 0.26, "longest_run": "The learned potentials MACE-MPA-0, PET-MAD, PET-OMat and PET-OMATPES, relaxation in each (24 atoms): 44 s on 4 vCPUs (AMD EPYC)", "time_is_shared_with": ["PET-OMat", "MACE-MPA-0"]}], "the local density approximation": [{"method": "LDA", "program": "our DFT code", "values": {"volume": 12.36, "a": 4.706, "c": 7.731}, "magnetic_order": "none", "vCPU_hours": 2.2, "longest_run": "Our DFT code, LDA single point (24 atoms, 120 k-points, spin-polarised, light settings): 74 s on 16 vCPUs (Intel Xeon)"}], "GGAs": [{"method": "AM05", "program": "VASP 6.6.1", "values": {"volume": 12.63, "a": 4.741, "c": 7.783}, "magnetic_order": "none"}, {"method": "BLYP", "program": "our DFT code", "values": {"volume": 13.68, "a": 4.861, "c": 8.024}, "magnetic_order": "antiferromagnetic", "vCPU_hours": 10, "longest_run": "Our DFT code, BLYP single point (12 atoms, 320 k-points, spin-polarised, light settings): 11 min on 4 vCPUs (Intel Xeon)"}, {"method": "PBE", "program": "VASP 6.6.1", "values": {"volume": 13.22, "a": 4.807, "c": 7.925}, "magnetic_order": "antiferromagnetic"}, {"method": "PBE", "program": "our DFT code", "values": {"volume": 13.22, "a": 4.808, "c": 7.925}, "magnetic_order": "antiferromagnetic", "vCPU_hours": 17, "longest_run": "Our DFT code, PBE single point (12 atoms, 320 k-points, spin-polarised, light settings): 8.0 min on 16 vCPUs (Intel Xeon)"}, {"method": "PBEsol", "program": "our DFT code", "values": {"volume": 12.71, "a": 4.747, "c": 7.813}, "magnetic_order": "antiferromagnetic, undecided", "vCPU_hours": 4.8, "longest_run": "Our DFT code, PBEsol single point (12 atoms, 320 k-points, spin-polarised, light settings): 2.4 min on 4 vCPUs (Intel Xeon)"}, {"method": "PBEsol", "program": "VASP 6.6.1", "values": {"volume": 12.71, "a": 4.749, "c": 7.813}, "magnetic_order": "antiferromagnetic, undecided"}, {"method": "revPBE", "program": "our DFT code", "values": {"volume": 13.45, "a": 4.836, "c": 7.97}, "magnetic_order": "antiferromagnetic", "vCPU_hours": 13, "longest_run": "Our DFT code, revPBE single point (12 atoms, 320 k-points, spin-polarised, light settings): 12 min on 4 vCPUs (Intel Xeon)"}, {"method": "RPBE", "program": "our DFT code", "values": {"volume": 13.55, "a": 4.849, "c": 7.988}, "magnetic_order": "antiferromagnetic", "vCPU_hours": 13, "longest_run": "Our DFT code, RPBE single point, with its SCF unconverged (12 atoms, 320 k-points, spin-polarised, light settings): 9.2 min on 4 vCPUs (Intel Xeon)"}], "GGAs with dispersion forces": [{"method": "BEEF-vdW", "program": "VASP 6.6.1", "values": {"volume": 13.39, "a": 4.829, "c": 7.953}, "magnetic_order": "antiferromagnetic"}, {"method": "optB86b-vdW", "program": "VASP 6.6.1", "values": {"volume": 12.91, "a": 4.77, "c": 7.859}, "magnetic_order": "antiferromagnetic, undecided"}, {"method": "optB88-vdW", "program": "VASP 6.6.1", "values": {"volume": 13.09, "a": 4.79, "c": 7.903}, "magnetic_order": "antiferromagnetic"}, {"method": "PBE+D3", "program": "our DFT code", "values": {"volume": 12.88, "a": 4.767, "c": 7.853}, "magnetic_order": "antiferromagnetic", "vCPU_hours": 19, "longest_run": "Our DFT code, PBE+D3 single point (12 atoms, 320 k-points, spin-polarised, light settings): 10 min on 16 vCPUs (Intel Xeon)"}, {"method": "rev-vdW-DF2", "program": "VASP 6.6.1", "values": {"volume": 12.93, "a": 4.773, "c": 7.863}, "magnetic_order": "antiferromagnetic, undecided"}, {"method": "revPBE+D3", "program": "our DFT code", "values": {"volume": 12.81, "a": 4.759, "c": 7.838}, "magnetic_order": "antiferromagnetic", "vCPU_hours": 17, "longest_run": "Our DFT code, revPBE+D3 single point (12 atoms, 320 k-points, spin-polarised, light settings): 6.9 min on 4 vCPUs (Intel Xeon)"}, {"method": "rVV10", "program": "VASP 6.6.1", "values": {"volume": 13.41, "a": 4.831, "c": 7.959}, "magnetic_order": "antiferromagnetic"}, {"method": "vdW-DF-cx", "program": "VASP 6.6.1", "values": {"volume": 12.77, "a": 4.754, "c": 7.827}, "magnetic_order": "antiferromagnetic, undecided"}, {"method": "vdW-DF2", "program": "VASP 6.6.1", "values": {"volume": 13.95, "a": 4.894, "c": 8.072}, "magnetic_order": "antiferromagnetic"}, {"method": "vdW-DF3-opt2", "program": "VASP 6.6.1", "values": {"volume": 12.9, "a": 4.769, "c": 7.857}, "magnetic_order": "antiferromagnetic, undecided"}], "meta-GGAs": [{"method": "OFR2", "program": "VASP 6.6.1", "values": {"volume": 12.95, "a": 4.774, "c": 7.873}, "magnetic_order": "antiferromagnetic"}, {"method": "revTPSS", "program": "VASP 6.6.1", "values": {"volume": 12.86, "a": 4.763, "c": 7.852}, "magnetic_order": "antiferromagnetic"}, {"method": "r²SCAN", "program": "our DFT code", "values": {"volume": 14.25, "a": 4.972, "c": 7.988}, "magnetic_order": "antiferromagnetic", "vCPU_hours": 5.5, "longest_run": "Our DFT code, r²SCAN single point (12 atoms, 245 k-points, spin-polarised, light settings): 1.8 min on 16 vCPUs (Intel Xeon)"}, {"method": "r²SCAN", "program": "VASP 6.6.1", "values": {"volume": 14.25, "a": 4.971, "c": 7.986}, "magnetic_order": "antiferromagnetic"}, {"method": "r²SCAN+D3", "program": "our DFT code", "values": {"volume": 13.97, "a": 4.935, "c": 7.946}, "magnetic_order": "antiferromagnetic", "vCPU_hours": 9.8, "longest_run": "Our DFT code, r²SCAN+D3 single point (24 atoms, 120 k-points, spin-polarised, light settings): 6.3 min on 16 vCPUs (Intel Xeon)"}, {"method": "r²SCAN+D4", "program": "our DFT code", "values": {"volume": 14.12, "a": 4.955, "c": 7.969}, "magnetic_order": "antiferromagnetic", "vCPU_hours": 7.4, "longest_run": "Our DFT code, r²SCAN+D4 single point (12 atoms, 245 k-points, spin-polarised, light settings): 2.0 min on 16 vCPUs (Intel Xeon)"}, {"method": "r²SCAN+rVV10", "program": "our DFT code", "values": {"volume": 14.01, "a": 4.94, "c": 7.955}, "magnetic_order": "antiferromagnetic", "vCPU_hours": 10, "longest_run": "Our DFT code, r²SCAN+rVV10 single point (24 atoms, 120 k-points, spin-polarised, light settings): 9.3 min on 16 vCPUs (Intel Xeon)"}, {"method": "SCAN", "program": "VASP 6.6.1", "values": {"volume": 13.87, "a": 4.925, "c": 7.923}, "magnetic_order": "antiferromagnetic"}], "hybrid functionals": [{"method": "B3LYP", "program": "our DFT code", "values": {"volume": 15.96}, "magnetic_order": "antiferromagnetic", "vCPU_hours": 111, "longest_run": "Our DFT code, B3LYP relaxation (24 atoms, 54 k-points, spin-polarised, 7 steps): 93 min on 32 vCPUs (AMD EPYC)"}, {"method": "HSE06", "program": "our DFT code", "values": {"volume": 16.02}, "magnetic_order": "antiferromagnetic", "vCPU_hours": 69, "longest_run": "Our DFT code, HSE06 relaxation (24 atoms, 54 k-points, spin-polarised, 6 steps): 57 min on 32 vCPUs (AMD EPYC)"}, {"method": "HSE06+D3", "program": "our DFT code", "values": {"volume": 15.22}, "magnetic_order": "antiferromagnetic", "vCPU_hours": 53, "longest_run": "Our DFT code, HSE06+D3 relaxation (24 atoms, 54 k-points, spin-polarised, 6 steps): 37 min on 32 vCPUs (AMD EPYC)"}, {"method": "HSEsol", "program": "our DFT code", "values": {"volume": 15.35}, "magnetic_order": "antiferromagnetic", "vCPU_hours": 47, "longest_run": "Our DFT code, HSEsol relaxation (24 atoms, 54 k-points, spin-polarised, 6 steps): 35 min on 32 vCPUs (AMD EPYC)"}, {"method": "PBE0", "program": "our DFT code", "values": {"volume": 16.01}, "magnetic_order": "antiferromagnetic", "vCPU_hours": 111, "longest_run": "Our DFT code, PBE0 relaxation (24 atoms, 54 k-points, spin-polarised, 6 steps): 84 min on 32 vCPUs (Intel Xeon)"}, {"method": "r²SCAN0", "program": "our DFT code", "values": {"volume": 16.44}, "magnetic_order": "antiferromagnetic", "vCPU_hours": 115, "longest_run": "Our DFT code, r²SCAN0 relaxation (24 atoms, 54 k-points, spin-polarised, 9 steps): 1.7 h on 32 vCPUs (Intel Xeon)"}, {"method": "r²SCANh", "program": "our DFT code", "values": {"volume": 15.35}, "magnetic_order": "antiferromagnetic", "vCPU_hours": 46, "longest_run": "Our DFT code, r²SCANh relaxation (24 atoms, 54 k-points, spin-polarised, 5 steps): 39 min on 32 vCPUs (AMD EPYC)"}]}, "without_a_value": [{"methods": ["LAK in VASP", "r²SCAN in ABINIT", "MS2 in VASP"], "why": "It gave no result. The electrons did not reach self-consistency."}, {"methods": ["PBE+U in our DFT code"], "why": "Our set-up doesn't run it: PBE+U's Hubbard U and elements' energies were fitted to oxides, and don't hold in an alloy."}, {"methods": ["r²SCAN-L in VASP"], "why": "Our set-up doesn't run it."}], "notes_on_the_results": {"notes_on_several_methods": [{"methods": ["B3LYP", "HSE06", "HSE06+D3", "HSEsol", "PBE0", "r²SCAN0", "r²SCANh"], "note": "Its relaxed structure has space group Cmcm."}]}}